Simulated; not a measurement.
{"formula": "K2Mn2(SO4)3", "space_group": "P2_13", "property": "orbital make-up of the electronic states", "method": {"name": "r²SCAN+U (U = 1.7 eV on Mn), with Löwdin's projections of the states", "program": "our DFT code", "known_error": "In our tests on eleven compounds of Cr to Ni, VASP's U, which acts on other orbitals than our DFT code's, gave the d states 1 to 9 points more of the valence edge, in one made the lowest empty state another band's, and moved the d states' centre up by up to 0.4 eV and the anion's p down by up to 0.6 in the five where those were compared, while another choice of orbitals often changes a share by 10 to 60% of itself."}, "notes": ["Our DFT code projects the states on free atoms' orbitals, made orthogonal by Löwdin's method, and our own script averages over energy, so counts and shares are approximate.", "A shell's centre is the mean energy of the middle 80% of its filled states, over all its element's atoms, and its marks are the means around their 10% and 90% points. Its count includes its share of the bonds, so a formally empty shell has one too.", "What a shell has below the lowest energy that is counted, as in the 2s bands of N, O and F, is left out, so its count can be short.", "Energies are from the valence-band top, and states are counted down to −12 eV, or −17 for K 3p. A shell may have gaps between its marks, so its centre is a mean and needn't be a level. Weight in a distant band can pull a mark far out, and the centre too.", "The U lowers the filled states of the shell that it acts on and raises the empty ones, so these figures depend on its size.", "The shares of the highest filled and the lowest empty state are means over any states that are degenerate with them. Those within 0.3 eV can differ, since a flatter band nearby can outweigh that state.", "The remaining notes are on the crystal's structure and ground state.", "In our tests on oxides of divalent Mn or Ni, the gap in r²SCAN with a U was mostly too narrow, by up to 1.8 eV.", "r²SCAN+U can choose the wrong magnetic order, or give one to a crystal that really has none."], "caution": "Some of these results are doubtful; see the notes after them.", "values": {"filled_shells": {"K 3p": {"electrons_per_atom": 6.0, "centre_eV": -12.39, "lower_mark_eV": -12.5, "upper_mark_eV": -12.3}, "Mn 3d": {"electrons_per_atom": 5.1, "centre_eV": -1.81, "lower_mark_eV": -4.9, "upper_mark_eV": -0.2}, "S 3p": {"electrons_per_atom": 1.2, "centre_eV": -7.11, "lower_mark_eV": -7.8, "upper_mark_eV": -4.3}, "O 2p": {"electrons_per_atom": 5.0, "centre_eV": -3.85, "lower_mark_eV": -7.8, "upper_mark_eV": -1.3}}, "shares_within_0.3_eV_of_the_valence_band_top_percent": {"Mn 3d": 58, "O 2p": 37, "S 3p": 1, "the rest": 5}, "shares_within_0.3_eV_of_the_conduction_band_bottom_percent": {"Mn 3d": 23, "O 2p": 3, "S 3p": 1, "the rest": 74}, "shares_of_the_highest_filled_state_percent": {"Mn 3d": 58, "O 2p": 37, "the rest": 5}, "shares_of_the_lowest_empty_state_percent": {"Mn 3d": 3, "O 2p": 2, "the rest": 95}}, "structure": {"cell": {"a": 10.145}, "sites": [["K", "4a", 0.0519, 0.0519, 0.0519], ["K", "4a", 0.8155, 0.8155, 0.8155], ["Mn", "4a", 0.333, 0.333, 0.333], ["Mn", "4a", 0.5912, 0.5912, 0.5912], ["S", "12b", 0.0152, 0.2225, 0.3761], ["O", "12b", -0.0008, 0.0854, 0.3276], ["O", "12b", 0.0031, 0.0639, 0.7434], ["O", "12b", 0.0348, 0.8147, 0.2247], ["O", "12b", 0.0926, 0.8455, 0.7486]], "relaxed_in": "r²SCAN+U (U = 1.7 eV on Mn)", "starting_structure": "a measured one from the Crystallography Open Database"}, "ground_state": {"method": "r²SCAN+U", "program": "our DFT code", "energy_above_hull_meV_per_atom": 0, "magnetic_order": "antiferromagnetic", "kind_of_order_is_decided_in_this_method": false}, "notes_on_the_results": {"notes": ["The highest energy at which K 3p holds most of the states is −12.30 eV, and the next band begins 1.55 eV above that.", "The rest of the states lies in shells that aren't named, such as most elements' outer s, or in no orbital, as between the atoms. At the conduction-band bottom it is so large that the named shells are a poor description. Most metals' empty p shells aren't projected on, so their neighbours' counts and shares take in part of that weight.", "The remaining notes are on the crystal's structure and ground state.", "The magnetic order is undecided, since the lowest states are too close to rank with confidence."]}, "run_times": {"this_property": ["Our DFT code, r²SCAN+U single point with density of states (76 atoms, 3×3×3 k-mesh, 6×6×6 k-mesh for the density of states, spin-polarised): 40 min on 16 vCPUs (Intel Xeon)."]}}